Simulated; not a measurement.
{"formula": "V3Ga", "space_group": "Pm-3n", "property": "relaxed structure and ground state", "method": {"name": "optB86b-vdW", "program": "VASP 6.6.1", "in_general": "The crystal is relaxed with density functional theory in VASP, a plane-wave PAW code, using optB86b-vdW, a nonlocal van der Waals functional, with spin. DFT starts from a learned potential's guess (PET-MAD or PET-OMat) where that lies near the starting structure, and from the starting structure too where the guess goes far. A few collinear magnetic orders are tried wherever a moment survives, and the relaxation keeps the starting symmetry unless such an order lowers it. All this is at 0 K, for perfectly ordered crystals, without zero-point energy, spin–orbit coupling or a Hubbard U. VASP gives the energies, forces and stresses, and our own optimiser moves the atoms and the cell, with the stress corrected for the finite cutoff."}, "structure": {"cell": {"a": 4.747}, "sites": [["V", "6c", 0.25, 0, 0.5], ["Ga", "2a", 0, 0, 0]], "relaxed_in": "optB86b-vdW", "starting_structure": "a calculated one from the Materials Project", "before_relaxation": {"space_group": "Pm-3n", "cell": {"a": 4.764}, "sites": [["V", "6c", 0.25, 0, 0.5], ["Ga", "2a", 0, 0, 0]]}}, "values": {"volume_Å3_per_atom": 13.37, "density_g_per_cm3": 6.91, "formation_energy_eV_per_atom": -0.18, "band_gap_eV": 0.0, "magnetic_order": "none"}, "notes_on_the_results": {"notes": ["Relaxed V₃Ga: space group Pm-3n, 8 atoms in the primitive cell, 13.37 Å³ per atom, 6.91 g/cm³", "Neighbours: V has 10 V (2 at 2.37 and 8 at 2.91 Å) and 4 Ga at 2.65 Å. Ga has 12 V at 2.65 Å [icosahedron].", "Formation energy: −0.180 eV per atom, from bcc V (space group Im-3m) and α-Ga (space group Cmce).", "Magnetism: no moments. No lower state came from starting with parallel or opposed spins. The first, coarse run had moments, which died in the relaxation.", "Band gap (optB86b-vdW): none, so it is a metal. The density of states at the Fermi level, averaged over about 0.1 eV, is 2.14 per eV per atom."]}, "run_times": {"this_calculation": ["VASP, optB86b-vdW single point, 8 runs (8 atoms): from 31 s (256 k-points, light settings) to 4.1 min (256 k-points, spin-polarised, light settings) on 16 vCPUs (AMD EPYC), summing to 15 min.", "VASP, optB86b-vdW single point, 3 runs (16 atoms, 128 k-points, spin-polarised, light settings): 3.9 to 8.1 min each on 32 vCPUs (AMD EPYC), summing to 17 min.", "The learned potential PET-OMat, finite-difference Hessian to precondition DFT's relaxation, 2 runs (8 atoms): 7 to 11 s each on 4 vCPUs.", "VASP, optB86b-vdW relaxation, 2 runs (8 atoms, 256 k-points, spin-polarised, 3 steps): 3.2 to 5.1 min each on 16 vCPUs.", "VASP, optB86b-vdW single point with band energies (8 atoms, 500 k-points, bands at 72 k-points): 98 s on 16 vCPUs (Intel Xeon).", "Together these used 16 vCPU-hours."]}}